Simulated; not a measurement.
{"formula": "CaMgSiO4", "space_group": "Pnma", "property": "relaxed structure and ground state", "method": {"name": "LDA", "program": "dft", "in_general": "The crystal is relaxed with density functional theory in a plane-wave PAW code, using LDA, the local density approximation, with spin. DFT starts from a learned potential's guess (PET-MAD or PET-OMat) where that lies near the starting structure, and from the starting structure too where the guess goes far. A few collinear magnetic orders are tried wherever a moment survives, and the relaxation keeps the starting symmetry unless such an order lowers it. All this is at 0 K, for perfectly ordered crystals, without zero-point energy, spin–orbit coupling, a Hubbard U or long-range dispersion forces.", "caveats": ["Its PAW files were made for PBE, and in tests two programs' LDA formation energies typically differed by 0.01 eV per atom, and by 0.02 in oxides."]}, "structure": {"cell": {"a": 10.921, "b": 6.271, "c": 4.768}, "sites": [["Ca", "4c", 0.2245, 0.25, 0.4798], ["Mg", "4a", 0, 0, 0], ["Si", "4c", 0.4193, 0.25, 0.914], ["O", "4c", 0.0532, 0.25, 0.7466], ["O", "4c", 0.4228, 0.25, 0.2525], ["O", "8d", 0.1478, 0.5427, 0.2731]], "relaxed_in": "LDA", "starting_structure": "a measured one from the Crystallography Open Database", "before_relaxation": {"space_group": "Pnma", "cell": {"a": 11.11, "b": 6.389, "c": 4.828}, "sites": [["Ca", "4c", 0.2232, 0.25, 0.4775], ["Mg", "4a", 0, 0, 0], ["Si", "4c", 0.4184, 0.25, 0.911], ["O", "4c", 0.051, 0.25, 0.746], ["O", "4c", 0.4223, 0.25, 0.2457], ["O", "8d", 0.1475, 0.5457, 0.2733]]}}, "values": {"volume_Å3_per_atom": 11.66, "density_g_per_cm3": 3.18, "formation_energy_eV_per_atom": -3.304, "band_gap_eV": 4.83, "least_direct_gap_eV": 4.83, "magnetic_order": "none"}, "measured": ["Measured at an unlisted temperature: a = 11.110 Å, b = 6.389 Å and c = 4.828 Å (Pilati et al., Acta Crystallographica B, 1995; COD 2101344). The relaxed volume is 4.7% smaller. In the measured cell, the relaxed fractional coordinates put every atom within 0.04 Å of its measured place."], "notes_on_the_results": {"notes": ["Relaxed CaMgSiO₄: space group Pnma, 28 atoms in the primitive cell, 11.66 Å³ per atom, 3.18 g/cm³", "Neighbours: Ca has 6 O at 2.25 to 2.42 Å [CaO₆ octahedron, angles 67 to 110°]. Mg has 6 O (2 at 2.06, 2 at 2.09 and 2 at 2.14 Å) [MgO₆ octahedron, angles 76 to 104°]. Si has 4 O (1 at 1.61, 2 at 1.64 and 1 at 1.65 Å) [SiO₄ tetrahedron, angles 102 to 116°]. O1 has 1 Si at 1.65 Å, 2 Mg at 2.06 Å and 1 Ca at 2.26 Å. O2 has 1 Si at 1.61 Å, 2 Mg at 2.14 Å and 1 Ca at 2.42 Å. O3 has 1 Si at 1.64 Å, 1 Mg at 2.09 Å and 2 Ca at 2.25 and 2.36 Å. The shortest Mg–Si distance is 2.67 Å, Ca–Si 2.97 Å, Mg–Mg 3.14 Å, Ca–Mg 3.39 Å, Si–Si 3.69 Å and Ca–Ca 3.98 Å.", "Formation energy: −3.304 eV per atom, from fcc Ca (space group Fm-3m), hcp Mg (space group P6_3/mmc), Si (space group Fd-3m) and O₂ molecules.", "Magnetism: no moments survive from a start with parallel spins.", "Band gap (LDA): 4.83 eV, direct, at Γ."]}, "run_times": {"this_calculation": ["LDA single point, 2 runs (28 atoms): 32 s (36 k-points, spin-polarised) and 35 s (120 k-points) on 4 vCPUs (Intel Xeon).", "LDA relaxation (28 atoms, 36 k-points, 6 steps): 31 s on 4 vCPUs (Intel Xeon).", "LDA single point with band energies (28 atoms, 36 k-points, bands at 67 k-points): 14 s on 16 vCPUs (AMD EPYC).", "LDA single point with band energies (28 atoms, 36 k-points, bands at 4 k-points): 12 s on 4 vCPUs (Intel Xeon).", "Together these used 11 vCPU-minutes."]}}